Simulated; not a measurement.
{"material": "amorphous Si₄O₅N₂", "defect": "interstitial Ni", "method": "These results are calculated by density functional theory, in the hybrid HSE06 unless a key names another functional. The film is modelled by 6 periodic cells, with no surface, which were chosen from 32 for a low energy, a wide gap and few dangling bonds. First learned NEP potentials quenched them from the melt at about 4 K/ps and a chosen density, with springs against gas molecules, and the learned PET-MAD-S 1.6 annealed those. r²SCAN then aged each by keeping whichever of over 100 local disturbances lowered it, and r²SCAN+rVV10 relaxed it to zero stress. Plain r²SCAN then relaxed its atoms once more. Each site is a random hollow of a cell. The film only relaxes about the defect, and isn't melted or annealed with it, so an impurity that was there during growth may be bonded otherwise. The search can move the defect by a bond or more, and to another place at each charge. Our plane-wave PAW DFT code relaxed each charge at fixed volume and spin, first in r²SCAN (500 eV) from distorted starts and from the neighbouring charges' structures, and then in HSE06 (450 eV) from the best of those, at the k-point (¼, ¼, ¼), with Γ too for the band edges. Spin–orbit coupling and zero-point motion are left out. Charged cells have Kumagai and Oba's correction, and vertical levels that of Gake et al., both in our own code, with the film's dielectric constants from perturbation theory in r²SCAN, at Γ in one to three of its cells. A carrier that is trapped away from the defect gets a point charge of its own, even in a neutral cell. Where such a neutral has one pair and no spin, the defect's point charge is shifted by the dipole of the ions' moves. With a distant carrier the correction is rough, and can be off by more than the error stated below.", "known_error": "In our tests, mostly on vacancies, H and main-group guests in oxides and nitrides, a site's thermodynamic level in HSE06 moved by 0.05 eV in VASP at the same structures (root mean square), by 0.2 in a cell four times as large, and by 0.2 with 60% more starts, which moved a mean of six sites by 0.1. Most hardly moved, and a few by 1 eV or more. Those starts moved HSE06's vertical levels by 0.4 eV, and formation energies in both HSE06 and r²SCAN by 0.2, apart from two sites in Si₃N₄. Where we compared them, HSE06's gaps of such cells lay from about 1.5 eV under measured ones (SiO₂ and AlN) to about 1 over (Nb₂O₅), so whether a level near an edge is in a real film's gap isn't settled.", "check_against_measurements": "We found no measured level of an identified defect in an amorphous nitride. In HSE06, eleven vertical levels in amorphous oxides were 0.9 eV from measured absorption, photoemission and detrapping energies (root mean square), which misses our bar of 0.6, though an absorption also has the attraction that these leave out. The error in a change was 1.2 eV, against 2.1 for predicting none. HSE06's thermodynamic levels in two silicate glasses failed against redox potentials in melts: under 80% of pairs were in order, and changes were worse than predicting none. A melt compensates each charge and these cells don't, and the errors follow the defect's charge, by about 1 eV for each unit.", "warnings": ["Some of these results are doubtful; see the notes after them."], "definitions": "A level is the Fermi level at which two relaxed charges are equal in energy, whatever barrier lies between them. A vertical level keeps the atoms of its first charge, and has no attraction between electron and hole. Each method's edges are its own highest filled and lowest empty levels of the same cell with nothing added. They can be tail states, and they and the film's own traps can lie on the miscoordinated atoms that a fast quench leaves. U is the level at which a charge gains an electron less that at which it loses one. It is given only at sites where every carrier is on or beside the defect, and the spin on the Ni changes in both steps with no bond between anions made or broken, so its mean needn't be the difference of the mean levels. A carrier counts as spread if under about half of it lies in a sphere of 15 atoms' volume. So small a cell can't hold a shallow, hydrogen-like state. A state with no unpaired electron is spin-restricted. Some vertical levels' final states were also tried with two unpaired electrons, of parallel or opposed spins, and the lowest that is on or beside the defect counts. Each method has its own state of each charge, which is the lowest that it found before any correction, except that one with a spread carrier has to be 0.7 eV lower to count, and one with a carrier trapped elsewhere 0.5 eV. Charges that weren't tried can be lower, as the film itself can trap further carriers. A bond is any contact within 0.45 Å of the covalent radii's sum that no third atom bridges at over 80°. But two cations, or two anions, that have two N or O neighbours in common count as bonded only if they share a filled orbital near the gap. Formation energies have the Fermi level at the method's own valence edge, and exchange atoms with fcc Ni. They leave out what the glass itself gained, where undoing the defect shows a gain. If the Ni held all the change, its formal valence would be the charge. An atom's spin or share is that in its Voronoi cell. Where a state lists contacts between the film's cations, two that have an N or O neighbour in common appear only if they share a filled orbital near the gap. A real bond can be missing from that list.", "charges_tried": ["+2", "+1", "0"], "charges_left_out_as_too_large_for_the_cell": ["+4", "+3"], "site": "5 of 6", "place_angstrom": [8.6, 8.97, 5.23], "the_host_cells_atoms_by_number_of_bonds_in_r2scan": {"N": {"2": 1, "3": 19}, "O": {"2": 49, "3": 1}, "Si": {"4": 40}}, "structure_before_relaxing_made_from_the_r2scan_host": {"lattice_angstrom": [[11.436, -0.091, 0.064], [-0.092, 11.406, 0.148], [0.065, 0.148, 11.152]], "positions_angstrom": {"N1": [10.45, 8.49, 7.92], "N2": [9.74, 11.21, 1.17], "N3": [2.96, 6.52, 1.05], "N4": [5.6, 7.33, 1.32], "N5": [2.16, 5.39, 9.82], "N6": [3.51, 3.82, 0.92], "N7": [4.33, 5.38, 3.16], "N8": [11.22, 1.05, 9.98], "N9": [2.45, 9.31, 1.1], "N10": [0.33, 5.61, 5.06], "N11": [7.03, 7.51, 9.93], "N12": [4.31, 1.19, 1.29], "N13": [8.2, 6.93, 7.5], "N14": [7.2, 0.73, 1.1], "N15": [5.28, 9.98, 1.99], "N16": [6.26, 11.31, 6.02], "N17": [2.19, 2.65, 9.19], "N18": [9.1, 6.66, 4.91], "N19": [1.09, 6.95, 7.54], "N20": [9.8, 6.37, 9.81], "O21": [4.19, 5.6, 5.84], "O22": [6.23, 3.07, 0.58], "O23": [2.22, 8.06, 9.94], "O24": [4.86, 5.73, 10.52], "O25": [0.94, 4.33, 7.57], "O26": [7.29, 8.11, 3.23], "O27": [6.69, 2.39, 7.07], "O28": [11.41, 8.08, 5.4], "O29": [8.11, 5.45, 2.86], "O30": [5.93, 6.0, 7.82], "O31": [3.61, 6.83, 8.09], "O32": [10.62, 11.05, 7.28], "O33": [7.74, 1.95, 4.75], "O34": [1.38, 9.65, 6.94], "O35": [5.77, 0.77, 3.4], "O36": [5.89, 3.79, 4.95], "O37": [8.21, 4.31, 6.11], "O38": [3.22, 10.98, 3.24], "O39": [0.96, 0.05, 1.4], "O40": [11.27, 3.72, 9.96], "O41": [10.38, 4.05, 3.48], "O42": [2.35, 0.18, 10.29], "O43": [8.47, 3.08, 1.95], "O44": [10.83, 7.11, 2.96], "O45": [11.01, 2.24, 1.1], "O46": [3.73, 8.16, 3.11], "O47": [1.71, 4.38, 3.02], "O48": [0.44, 7.33, 0.61], "O49": [10.23, 5.76, 7.17], "O50": [0.22, 10.03, 10.8], "O51": [4.71, 2.51, 9.94], "O52": [1.6, 0.58, 7.84], "O53": [6.08, 8.7, 7.55], "O54": [3.87, 2.71, 3.37], "O55": [4.31, 1.54, 7.54], "O56": [10.2, 5.16, 1.26], "O57": [7.99, 11.05, 3.52], "O58": [0.58, 2.87, 4.9], "O59": [8.27, 10.01, 7.29], "O60": [7.67, 9.54, 1.24], "O61": [1.11, 0.33, 5.26], "O62": [4.05, 4.14, 7.96], "O63": [9.16, 7.47, 0.86], "O64": [9.38, 10.39, 9.61], "O65": [6.46, 6.28, 4.73], "O66": [7.49, 5.68, 11.44], "O67": [6.15, 11.28, 8.44], "O68": [10.83, 0.9, 3.4], "O69": [8.9, 2.52, 10.7], "O70": [1.83, 1.58, 3.05], "Si71": [0.71, 1.43, 4.19], "Si72": [5.82, 1.01, 7.18], "Si73": [3.29, 4.06, 2.65], "Si74": [7.16, 3.13, 5.7], "Si75": [1.98, 7.77, 0.42], "Si76": [6.14, 6.56, 11.08], "Si77": [6.46, 8.71, 1.93], "Si78": [10.53, 6.76, 1.38], "Si79": [0.43, 4.24, 4.03], "Si80": [8.2, 10.95, 1.85], "Si81": [5.21, 5.24, 4.64], "Si82": [10.77, 6.86, 4.54], "Si83": [9.67, 10.0, 8.05], "Si84": [0.43, 5.59, 6.76], "Si85": [7.76, 6.69, 3.84], "Si86": [3.83, 2.69, 8.61], "Si87": [10.4, 10.98, 10.72], "Si88": [9.7, 7.01, 8.34], "Si89": [2.21, 6.85, 8.86], "Si90": [10.54, 2.49, 10.7], "Si91": [0.77, 11.15, 6.87], "Si92": [4.67, 2.62, 0.38], "Si93": [5.69, 0.29, 1.81], "Si94": [3.62, 9.64, 2.38], "Si95": [8.71, 5.83, 6.33], "Si96": [0.4, 8.38, 6.9], "Si97": [3.38, 1.22, 2.77], "Si98": [1.27, 4.06, 9.17], "Si99": [7.68, 2.35, 0.74], "Si100": [6.68, 10.19, 7.3], "Si101": [4.44, 5.62, 7.44], "Si102": [7.05, 0.5, 4.37], "Si103": [8.53, 6.79, 10.74], "Si104": [6.75, 7.35, 8.24], "Si105": [4.18, 6.84, 2.22], "Si106": [1.48, 10.52, 0.4], "Si107": [1.43, 1.13, 9.33], "Si108": [9.27, 4.42, 2.36], "Si109": [3.35, 5.38, 11.11], "Si110": [11.04, 0.76, 1.8], "Ni111": [8.6, 8.97, 5.23]}}, "gap_in_hse06_ev": 5.08, "gap_in_r2scan_ev": 4.14, "levels": [{"charges": "+2/+1", "above_valence_edge_in_hse06_ev": 0.35, "below_conduction_edge_in_hse06_ev": 4.73, "above_valence_edge_in_r2scan_ev": -0.19}, {"charges": "+1/0", "above_valence_edge_in_hse06_ev": 2.44, "below_conduction_edge_in_hse06_ev": 2.64, "above_valence_edge_in_r2scan_ev": 1.66}], "vertical_levels": [{"from_charge": "+2", "to_charge": "+1", "above_valence_edge_in_hse06_ev": 1.45, "below_conduction_edge_in_hse06_ev": 3.64}, {"from_charge": "+1", "to_charge": "+2", "above_valence_edge_in_hse06_ev": -0.71, "below_conduction_edge_in_hse06_ev": 5.8, "notes_on_hse06": ["Here it lies within the valence band."]}, {"from_charge": "+1", "to_charge": "0", "above_valence_edge_in_hse06_ev": 4.68, "below_conduction_edge_in_hse06_ev": 0.41}, {"from_charge": "0", "to_charge": "+1", "above_valence_edge_in_hse06_ev": -0.45, "below_conduction_edge_in_hse06_ev": 5.54, "notes_on_hse06": ["Here it lies within the valence band."]}], "u_by_charge_in_hse06_ev": {"+1": 2.09}, "states_in_hse06": [{"charge": "+2", "unpaired_electrons": 2, "carriers": "on or beside the defect", "lowest_of_the_charges_tried_at_fermi_levels": "below 0.35 eV", "formation_energy_in_r2scan_ev": 1.35, "correction_included_in_hse06_ev": 1.79, "bonds_of_the_added_Ni": "O at 1.99, N at 2.01, N at 2.03, N at 2.13 Å", "atoms_with_most_spin": [{"atom": "Ni111", "spin": 1.67}, {"atom": "N13", "spin": 0.11, "from_the_added_atom_angstrom": 2.0, "bonds": "Si at 1.73, Si at 1.74, Si at 1.77, Ni at 2.03 Å"}], "unpaired_electrons_tried_in_either_method": [0, 2], "starts": {"HSE06": 1, "r²SCAN": 15}, "largest_force_ev_per_angstrom": 0.046, "relaxed_positions_of_atoms_that_moved_over_0.15_angstrom": {"N1": [10.3, 8.5, 7.66], "N18": [9.1, 6.81, 4.95], "Ni111": [8.81, 8.42, 6.13]}}, {"charge": "+1", "unpaired_electrons": 1, "carriers": "on or beside the defect", "lowest_of_the_charges_tried_at_fermi_levels": "above 0.35 eV and below 2.44 eV", "formation_energy_in_r2scan_ev": 1.16, "correction_included_in_hse06_ev": 0.53, "bonds_of_the_added_Ni": "O at 2.01, N at 2.03, N at 2.12 Å", "atoms_with_most_spin": [{"atom": "Ni111", "spin": 0.94}], "other_minima": [{"uncorrected_energy_over_this_in_hse06_ev": 0.24, "unpaired_electrons": 1}], "unpaired_electrons_tried_in_either_method": [1, 3], "starts": {"HSE06": 2, "r²SCAN": 16}, "largest_force_ev_per_angstrom": 0.053, "relaxed_positions_of_atoms_that_moved_over_0.15_angstrom": {"Ni111": [8.59, 8.45, 5.94]}}, {"charge": "0", "unpaired_electrons": 2, "carriers": "on or beside the defect", "lowest_of_the_charges_tried_at_fermi_levels": "above 2.44 eV", "formation_energy_in_r2scan_ev": 2.82, "bonds_of_the_added_Ni": "O at 1.91, O at 2.04, Si at 2.30 Å", "atoms_with_most_spin": [{"atom": "Ni111", "spin": 1.67}, {"atom": "Si102", "spin": 0.1, "from_the_added_atom_angstrom": 2.3, "bonds": "O at 1.64, O at 1.66, N at 1.75, Ni at 2.30 Å"}], "other_minima": [{"uncorrected_energy_over_this_in_hse06_ev": 0.29, "unpaired_electrons": 2}], "unpaired_electrons_tried_in_either_method": [0, 2], "starts": {"HSE06": 2, "r²SCAN": 18}, "largest_force_ev_per_angstrom": 0.037, "relaxed_positions_of_atoms_that_moved_over_0.15_angstrom": {"N1": [10.54, 8.52, 7.66], "N2": [9.65, 11.11, 0.43], "N8": [11.26, 1.15, 9.71], "N10": [0.24, 5.47, 5.12], "N13": [8.2, 7.14, 7.52], "N16": [6.11, 11.51, 6.21], "N20": [9.83, 6.58, 9.79], "O21": [4.13, 5.89, 5.86], "O25": [0.66, 4.29, 7.75], "O26": [7.36, 8.17, 3.11], "O27": [6.64, 2.58, 7.29], "O28": [11.55, 7.98, 5.26], "O30": [5.94, 6.17, 7.78], "O32": [10.79, 10.99, 6.75], "O33": [7.57, 2.23, 4.91], "O34": [1.55, 9.57, 6.73], "O35": [6.02, 0.67, 3.44], "O36": [5.69, 3.97, 5.19], "O37": [8.05, 4.53, 6.23], "O39": [0.57, -0.51, 1.51], "O40": [11.39, 3.63, 10.34], "O42": [2.26, 0.42, 10.55], "O44": [10.85, 6.95, 2.95], "O45": [10.81, 1.78, 1.21], "O50": [0.36, 10.09, 10.39], "O51": [4.68, 2.7, 9.99], "O52": [1.66, 0.35, 7.89], "O53": [6.15, 8.91, 7.7], "O55": [4.34, 1.57, 7.72], "O57": [9.12, 10.78, 2.62], "O58": [0.6, 2.76, 4.77], "O59": [8.32, 10.12, 6.88], "O60": [7.47, 9.39, 0.86], "O61": [1.51, 0.41, 5.18], "O64": [9.5, 10.49, 9.07], "O65": [6.41, 6.39, 4.62], "O67": [6.44, 11.44, 8.59], "O68": [10.85, 0.62, 3.53], "O70": [1.74, 1.48, 2.73], "Si71": [0.81, 1.33, 4.04], "Si72": [5.87, 1.15, 7.41], "Si74": [6.99, 3.35, 5.9], "Si80": [8.25, 10.75, 1.18], "Si81": [5.12, 5.4, 4.68], "Si83": [9.77, 10.02, 7.57], "Si87": [10.53, 11.0, 10.19], "Si88": [9.73, 7.15, 8.3], "Si90": [10.55, 2.31, 10.8], "Si91": [1.01, 11.1, 6.71], "Si95": [8.64, 6.01, 6.36], "Si96": [0.55, 8.32, 6.74], "Si100": [6.76, 10.37, 7.35], "Si102": [7.1, 0.66, 4.67], "Si110": [10.61, 0.23, 1.8], "Ni111": [9.1, 11.16, 4.49]}}], "notes_on_the_results": {"warnings": ["HSE06 often shares a hole between two O in silica, as at five of our six sites of Al there, where spin resonance finds it on one."]}}